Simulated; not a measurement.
{"formula": "MnRh5", "space_group": "Amm2", "property": "magnetic ground state among collinear orders", "method": {"name": "r²SCAN", "program": "dft", "known_error": "On metals of V to Ni other than oxides and halides in our tests, it told rightly whether a magnet has a net moment or is an antiferromagnet in 82 of 96, made strong magnets' net moments 14% too large on average, and gave moments to 13 of 22 that have no magnetic order. Its competing phases and elements may have used any of our builds. Put on one zero, their energies agreed within 0.13 meV per atom in nine of ten, but about one magnetic run in fifty ended in another state."}, "notes": ["The moments are spins alone, and a site's is that within a sphere whose radius is about 0.4 of its atom's shortest bond.", "A label such as Rh1 counts that element's sites, in the structure's order.", "Plain r²SCAN's moments in the antiferromagnetic metals that we tested were about right where the measured ones are large, but 1 to 2 μB too high where those are about 2 μB or less. Plain r²SCAN also gives moments, small or large, to many metals that have no magnetic order."], "caution": "Some of these results are doubtful; see the notes after them.", "structure": {"cell": {"a": 4.331, "b": 2.715, "c": 14.003}, "sites": [["Mn", "2a", 0, 0, 0], ["Rh", "2a", 0, 0, 0.3349], ["Rh", "2a", 0, 0, 0.6642], ["Rh", "2b", 0.5, 0, 0.1119], ["Rh", "2b", 0.5, 0, 0.4462], ["Rh", "2b", 0.5, 0, 0.7794]], "relaxed_in": "r²SCAN", "starting_structure": "a calculated one from the Alexandria database"}, "values": {"magnetic_order": "antiferromagnetic", "kind_of_order_is_decided_in_this_method": true, "net_moment_μB_per_formula_unit": 0.0, "site_moments_μB": {"Mn": [3.66, -3.66], "Rh1": [0.12, -0.12], "Rh2": [0.13, -0.13], "Rh4": [0.07, -0.07]}, "list_of_orders": [{"order": "the ground state's order (spins opposed in all of the Mn–Mn pairs at 2.73 Å, none at 4.34 Å and half at 7.12 Å)", "energy_meV_per_magnetic_atom": -52}, {"order": "spins opposed in half of the Mn–Mn pairs at 2.73 Å, all at 4.34 Å and 3/4 at 7.12 Å", "energy_meV_per_magnetic_atom": -31}, {"order": "spins opposed in none of the Mn–Mn pairs at 2.73 Å, all at 4.34 Å and none at 7.12 Å", "energy_meV_per_magnetic_atom": -13.5}, {"order": "spins opposed in half of the Mn–Mn pairs at 2.73 Å, none at 4.34 Å and 1/4 at 7.12 Å", "energy_meV_per_magnetic_atom": -4.9}, {"order": "parallel spins on Mn with Rh1 opposed", "energy_meV_per_magnetic_atom": 0}]}, "ground_state": {"method": "r²SCAN", "program": "dft", "energy_above_hull_meV_per_atom": 53}, "notes_on_the_results": {"notes": ["By their coarse meshes of k-points, the list's energies can be several meV off.", "Another structure of this formula, one from Alexandria in space group Cmmm, lies 34 meV per atom below the crystal.", "Spins are opposed in all of the Mn–Mn pairs at 2.72 Å. The spins form alternating (011) layers, 2.7 Å apart.", "This is the lowest state found from ten collinear starts. The list's distances and energies, per Mn, are from rougher runs with fewer k-points, on the structure relaxed from parallel spins. With the two compared states relaxed and with the full k-points, this state lies 60 meV per Mn below the state whose large Mn spins are parallel. The list leaves out further states, from +3.9 up."]}}